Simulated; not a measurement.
{"formula": "BaPdAl", "space_group": "Pbcm", "property": "electric field gradients and quadrupole couplings", "method": {"name": "r²SCAN", "program": "our DFT code", "known_error": "In our tests on 74 crystals, 83 quadrupole couplings of various elements lay typically 10% from the measured ones, and within 25% four times in five, though small ones can be far off."}, "notes": ["The gradients are for atoms at rest. Vzz is the tensor's principal value of largest size. A coupling is the size of eQVzz/h, for the isotope's tabulated quadrupole moment Q (Stone, IAEA, INDC(NDS)-0833, 2021).", "The gradient at Pd is what is left of large parts that cancel. In our repeats of gradients over 0.3 × 10²¹ V/m² that passed our other checks, our DFT code's and VASP's sizes differed by over a quarter at 3 of 36 sites of Pd and 12 of 55 of Pt."], "caution": "Some of these results are doubtful; see the notes after them.", "values": {"sites": {"Ba": {"Vzz_1e21_V_per_m2": -14.4, "asymmetry": 0.06, "isotope": "137Ba", "quadrupole_coupling_size_MHz": 82.1, "highest_NQR_line_MHz": 41.1}, "Pd": {"Vzz_1e21_V_per_m2": 8.92, "asymmetry": 0.06, "isotope": "105Pd", "quadrupole_coupling_size_MHz": 142, "highest_NQR_line_MHz": 42.7}, "Al": {"Vzz_1e21_V_per_m2": -2.21, "asymmetry": 0.19, "Vzz_axis": "at 22° to its shortest bond (to Pd)", "isotope": "27Al", "quadrupole_coupling_size_MHz": 7.83, "highest_NQR_line_MHz": 2.33}}}, "structure": {"cell": {"a": 6.578, "b": 8.02, "c": 5.713}, "sites": [["Ba", "4d", 0.1426, 0.0854, 0.25], ["Pd", "4d", 0.3882, 0.4803, 0.25], ["Al", "4c", 0.5799, 0.25, 0]], "relaxed_in": "r²SCAN", "starting_structure": "a calculated one, made by putting other elements into a structure from the Materials Project or the Crystallography Open Database and relaxing it with the learned potential PET-OMat"}, "ground_state": {"method": "r²SCAN", "program": "our DFT code", "energy_above_hull_meV_per_atom": 34, "magnetic_order": "none"}, "notes_on_the_results": {"notes": ["By Löwdin's projections, Al's p orbital along the axis of Vzz holds 0.81 electrons, and the two across it 0.71 each on average. These counts move charge from anions to cations, so they compare only between sites with like neighbours, and to about 0.03 electron. In our tests an imbalance of under 0.2 electron followed the gradient poorly.", "At Ba and Pd, a coarser mesh of k-points may change the gradient by up to a quarter, or by 0.04 × 10²¹ V/m² where it is small.", "The remaining notes are on the crystal's structure and ground state.", "Another structure of this formula, one built by analogy with a form of BaPdGa, in space group P2_13, lies 32 meV per atom below the crystal."]}, "run_times": {"this_property": ["Our DFT code, r²SCAN single point with electric field gradients, 2 runs (12 atoms): 12 s (300 k-points) and 24 s (648 k-points) on 16 vCPUs (Intel Xeon).", "Our DFT code, r²SCAN single point (12 atoms, 300 k-points): 18 s on 16 vCPUs (Intel Xeon).", "Together these used 14 vCPU-minutes."]}}